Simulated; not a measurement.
{"series": "Loss of an alkene from X in SeHX, in the gas", "what_changes": "the ligand X", "about": "These values are gathered from the members' own records, and the series may have further members that aren't given here. A pair of members is compared in the methods that have both. The methods disagree on it if two put it in opposite orders, each by more than any stated margin, and it's otherwise too close to tell if one is within that margin. Signs are counted likewise. A percentage is null where the mean size is within the margin. Agreement between methods doesn't show that they're right.", "quantities": [{"quantity": "the reaction's enthalpy at 298 K, in kJ/mol", "methods_and_checks": ["Single points, in Gaussian bases, on PBE0-D3(BJ) structures, with shared vibrational and spin–orbit terms. CCSD(T) is in a triple-zeta basis, with MP2's correction to quadruple zeta. A member may never have been made. The check that follows covers only the members that are marked as within it. On 16 measured enthalpies of reductive elimination (of H2, CH4, SiH4 or a halogen, mostly from groups 13 and 14), ωB97M-V is off by a mean of 11 kJ/mol (3.7%), and passes the marks that were set beforehand."], "members": [{"member": "SeH(NHtBu) (X = NHtBu, tert-butylamido)", "note": "ωB97M-V's barrier is 25 kJ/mol above CCSD(T)'s 275 (both electronic), so the main value is unsure.", "ωB97M-V": 74.2, "PBE0-D3(BJ)": 80.9, "r²SCAN-D4": 75.0, "ωB97M(2)": 79.0, "CCSD(T)": 76.6}, {"member": "SeH(NEtMe) (X = NEtMe, ethylmethylamido)", "ωB97M-V": 85.5, "PBE0-D3(BJ)": 98.4, "r²SCAN-D4": 90.8, "ωB97M(2)": 89.6, "CCSD(T)": 84.7}, {"member": "SeH(NEt2) (X = NEt2, diethylamido)", "ωB97M-V": 82.0, "PBE0-D3(BJ)": 95.0, "r²SCAN-D4": 86.5, "ωB97M(2)": 85.7, "CCSD(T)": 81.1}, {"member": "SeH(NiPr2) (X = NiPr2, diisopropylamido)", "ωB97M-V": 66.9, "PBE0-D3(BJ)": 76.1, "r²SCAN-D4": 66.4, "ωB97M(2)": 69.7, "CCSD(T)": 66.3}, {"member": "SeH(OEt) (X = OEt, ethoxo)", "ωB97M-V": 67.2, "PBE0-D3(BJ)": 79.8, "r²SCAN-D4": 75.3, "ωB97M(2)": 70.9, "CCSD(T)": 64.6}, {"member": "SeH(OiPr) (X = OiPr, isopropoxo)", "ωB97M-V": 71.5, "PBE0-D3(BJ)": 80.1, "r²SCAN-D4": 77.3, "ωB97M(2)": 75.8, "CCSD(T)": 70.9}, {"member": "SeH(OtBu) (X = OtBu, tert-butoxo)", "ωB97M-V": 70.4, "PBE0-D3(BJ)": 75.3, "r²SCAN-D4": 74.6, "ωB97M(2)": 75.0, "CCSD(T)": 71.5}], "agreement": {"margin": 4.0, "all methods": {"on_each_member's_sign": {"agree": 7, "disagree": 0}, "on_each_pair's_order": {"agree": 11, "disagree": 1, "too_close_to_tell": 9}}, "PBE0-D3(BJ) against ωB97M-V": {"on_each_member's_sign": {"agree": 7, "disagree": 0}, "on_each_pair's_order": {"agree": 11, "disagree": 0, "too_close_to_tell": 10}, "mean_difference": 9.7, "mean_absolute_difference_as_percent_of_the_mean_size": 13.1, "mean_absolute_difference_in_changes_between_members_as_percent_of_their_mean_size": 45.6}, "r²SCAN-D4 against ωB97M-V": {"on_each_member's_sign": {"agree": 7, "disagree": 0}, "on_each_pair's_order": {"agree": 12, "disagree": 0, "too_close_to_tell": 9}, "mean_difference": 4.03, "mean_absolute_difference_as_percent_of_the_mean_size": 5.6, "mean_absolute_difference_in_changes_between_members_as_percent_of_their_mean_size": 41.4}, "ωB97M(2) against ωB97M-V": {"on_each_member's_sign": {"agree": 7, "disagree": 0}, "on_each_pair's_order": {"agree": 14, "disagree": 0, "too_close_to_tell": 7}, "mean_difference": 4.0, "mean_absolute_difference_as_percent_of_the_mean_size": 5.4, "mean_absolute_difference_in_changes_between_members_as_percent_of_their_mean_size": 9.4}, "CCSD(T) against ωB97M-V": {"on_each_member's_sign": {"agree": 7, "disagree": 0}, "on_each_pair's_order": {"agree": 14, "disagree": 0, "too_close_to_tell": 7}, "mean_difference": -0.286, "mean_absolute_difference_as_percent_of_the_mean_size": 1.7, "mean_absolute_difference_in_changes_between_members_as_percent_of_their_mean_size": 21.5}}}, {"quantity": "the saddle point's enthalpy over the separate reactants at 298 K, in kJ/mol", "methods_and_checks": ["Single points, in Gaussian bases, on PBE0-D3(BJ) structures, with shared vibrational and spin–orbit terms. CCSD(T) is in a triple-zeta basis, with MP2's correction to quadruple zeta. A member may never have been made. The check that follows covers only the members that are marked as within it. A check on 9 measured activation energies (of β-hydride elimination from alkyls of B, Al and Ga, and of the decay of SiH4, Si2H6 and GeH4) missed its marks, as only 5 gave a saddle in PBE0. With ωB97M-V added for such saddles, 9 of the same cases give one, and ωB97M-V is off by a mean of 10 kJ/mol (6.3%), and most on Si2H6, whose saddle lies under its products. Its changes between like molecules are 83% off, and too few are clear for a verdict."], "members": [{"member": "SeH(NHtBu) (X = NHtBu, tert-butylamido)", "note": "ωB97M-V's barrier is 25 kJ/mol above CCSD(T)'s 275 (both electronic), so the main value is unsure.", "ωB97M-V": 284.8, "PBE0-D3(BJ)": 250.5, "r²SCAN-D4": 226.1, "ωB97M(2)": 276.9, "CCSD(T)": 259.8}, {"member": "SeH(NEtMe) (X = NEtMe, ethylmethylamido)", "ωB97M-V": 281.2, "PBE0-D3(BJ)": 258.5, "r²SCAN-D4": 238.7, "ωB97M(2)": 277.3, "CCSD(T)": 267.7}, {"member": "SeH(NEt2) (X = NEt2, diethylamido)", "ωB97M-V": 284.0, "PBE0-D3(BJ)": 264.2, "r²SCAN-D4": 245.9, "ωB97M(2)": 281.7, "CCSD(T)": 273.7}, {"member": "SeH(NiPr2) (X = NiPr2, diisopropylamido)", "ωB97M-V": 273.4, "PBE0-D3(BJ)": 252.9, "r²SCAN-D4": 231.6, "ωB97M(2)": 268.2, "CCSD(T)": 259.1}, {"member": "SeH(OEt) (X = OEt, ethoxo)", "ωB97M-V": 247.6, "PBE0-D3(BJ)": 234.7, "r²SCAN-D4": 214.4, "ωB97M(2)": 247.8, "CCSD(T)": 246.4}, {"member": "SeH(OiPr) (X = OiPr, isopropoxo)", "ωB97M-V": 237.9, "PBE0-D3(BJ)": 222.5, "r²SCAN-D4": 201.3, "ωB97M(2)": 237.9, "CCSD(T)": 238.0}, {"member": "SeH(OtBu) (X = OtBu, tert-butoxo)", "ωB97M-V": 225.8, "PBE0-D3(BJ)": 207.6, "r²SCAN-D4": 186.0, "ωB97M(2)": 226.0, "CCSD(T)": 227.8}], "agreement": {"margin": 4.0, "all methods": {"on_each_member's_sign": {"agree": 7, "disagree": 0}, "on_each_pair's_order": {"agree": 17, "disagree": 1, "too_close_to_tell": 3}}, "PBE0-D3(BJ) against ωB97M-V": {"on_each_member's_sign": {"agree": 7, "disagree": 0}, "on_each_pair's_order": {"agree": 17, "disagree": 0, "too_close_to_tell": 4}, "mean_difference": -20.5, "mean_absolute_difference_as_percent_of_the_mean_size": 7.8, "mean_absolute_difference_in_changes_between_members_as_percent_of_their_mean_size": 26.8}, "r²SCAN-D4 against ωB97M-V": {"on_each_member's_sign": {"agree": 7, "disagree": 0}, "on_each_pair's_order": {"agree": 17, "disagree": 1, "too_close_to_tell": 3}, "mean_difference": -41.5, "mean_absolute_difference_as_percent_of_the_mean_size": 15.8, "mean_absolute_difference_in_changes_between_members_as_percent_of_their_mean_size": 30.4}, "ωB97M(2) against ωB97M-V": {"on_each_member's_sign": {"agree": 7, "disagree": 0}, "on_each_pair's_order": {"agree": 18, "disagree": 0, "too_close_to_tell": 3}, "mean_difference": -2.7, "mean_absolute_difference_as_percent_of_the_mean_size": 1.1, "mean_absolute_difference_in_changes_between_members_as_percent_of_their_mean_size": 12.9}, "CCSD(T) against ωB97M-V": {"on_each_member's_sign": {"agree": 7, "disagree": 0}, "on_each_pair's_order": {"agree": 17, "disagree": 0, "too_close_to_tell": 4}, "mean_difference": -8.89, "mean_absolute_difference_as_percent_of_the_mean_size": 3.6, "mean_absolute_difference_in_changes_between_members_as_percent_of_their_mean_size": 40.3}}}]}